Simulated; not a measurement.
{"formula": "K2TlUBr6", "space_group": "C2/m", "property": "relaxed structure and formation energy", "method": {"name": "r²SCAN+U (U = 1 eV on uranium)", "program": "dft", "known_error": "On oxides and halides of Ce and uranium in our tests, it missed measured formation enthalpies by 0.04 eV per atom on average."}, "notes": ["A learned potential took the relaxation's first steps, and DFT finished it. No distortion of lower symmetry was looked for, except any that an order of spins or orbitals brings, so the crystal may be unstable against one.", "The values with spin–orbit coupling rest on a further run, with no atom moved and the spins started along c. All the others leave it out.", "The hull is built from a list of measured and predicted phases of these elements, in the same method. Most of those were relaxed by a learned potential and then loosely by DFT, which in a few left the potential's cell as it was.", "The energies of the metals with a U, and of O₂, F₂ and Cl₂, each have a shift that is fitted to measured formation enthalpies.", "A label such as Br1 counts that element's sites, in the structure's order.", "The formation energy is relative to bcc K, hcp Tl, uranium's fitted energy and solid Br₂.", "Our list of phases has no other structure of this formula, so none was compared.", "The moments on uranium are the spins alone, without the orbital moment, which opposes the spin and is usually as large or larger. The real moments on uranium, and their order, may be quite different, or they may vanish.", "Uranium has no stable isotope, so this crystal is radioactive.", "The formation energy isn't corrected for spin–orbit coupling.", "In our tests on UO₂, CeO₂ and CeF₃, the gap in r²SCAN+U was about 1 to 3 eV too narrow (against the measured gaps in Chen and Kaltsoyannis, J. Phys. Chem. C 126, 11426, 2022; Lukens et al., Chemical Science, 2023; and Itoh et al., Journal of Luminescence, 2009).", "With spin–orbit coupling a gap in r²SCAN+U is usually too narrow, so it needn't be nearer the real one than the gap without.", "r²SCAN+U can choose the wrong magnetic order, or give one to a crystal that really has none."], "caution": "Some of these results are doubtful; see the notes after them.", "structure": {"cell": {"a": 14.029, "b": 8.33, "c": 8.294, "beta": 124.01}, "sites": [["K", "4i", 0.2486, 0, 0.7117], ["Tl", "2a", 0, 0, 0], ["U", "2d", 0, 0.5, 0.5], ["Br", "4i", 0.2733, 0, 0.1311], ["Br", "8j", 0.0794, 0.2567, 0.3475]], "relaxed_in": "r²SCAN+U (U = 1 eV on uranium)", "before_relaxation": {"source": "a calculated one from the Alexandria database", "space_group": "C2/m", "cell": {"a": 14.161, "b": 8.448, "c": 8.255, "beta": 123.86}, "sites": [["K", "4i", 0.2492, 0, 0.7105], ["Tl", "2a", 0, 0, 0], ["U", "2d", 0, 0.5, 0.5], ["Br", "4i", 0.2756, 0, 0.1346], ["Br", "8j", 0.0789, 0.259, 0.3496]]}}, "values": {"formation_energy_eV_per_atom": -1.695, "energy_above_hull_meV_per_atom": 56, "band_gap_eV": 2.27, "gap_is_direct": true, "least_direct_gap_eV": 2.27, "density_g_per_cm3": 4.13, "volume_Å3_per_atom": 40.17, "magnetic_order": "ferromagnetic", "kind_of_order_is_decided_in_this_method": false, "net_moment_μB_per_formula_unit": 3.0, "band_gap_with_spin_orbit_eV": 1.74, "dimensions_of_bonding": 3, "is_polar": false, "nearest_neighbours_Å": {"U–Br": 2.92, "Tl–Br": 3.24, "K–Br": 3.3}, "neighbours": {"K": "5 Br (1 at 3.30, 2 at 3.36 and 2 at 3.39 Å) [distorted KBr₅ square pyramid]", "Tl": "6 Br (4 at 3.24 and 2 at 3.35 Å) [TlBr₆ octahedron, angles 82 to 98°]", "U": "6 Br (4 at 2.92 and 2 at 2.93 Å) [UBr₆ octahedron]", "Br1": "1 U at 2.93 Å, 1 K at 3.30 Å and 1 Tl at 3.35 Å", "Br2": "1 U at 2.92 Å, 1 Tl at 3.24 Å and 2 K at 3.36 and 3.39 Å"}, "lowest_mixture_of_other_formulas": [{"formula": "K2UBr5", "space_group": "Pnma", "share_of_atoms": 0.4, "formation_energy_eV_per_atom": -1.945, "structure_is_from": "the Materials Project"}, {"formula": "Tl2UBr5", "space_group": "Pnma", "share_of_atoms": 0.4, "formation_energy_eV_per_atom": -1.438, "structure_is_from": "Alexandria"}, {"formula": "KBr", "space_group": "Fm-3m", "share_of_atoms": 0.2, "formation_energy_eV_per_atom": -1.988, "structure_is_from": "the Materials Project"}], "energy_above_that_mixture_meV_per_atom": 56}, "notes_on_the_results": {"notes": ["Through its 6 Br, Tl shares corners with 6 U. Through its 6 Br, U shares corners with 6 Tl. That count leaves out K.", "The magnetic order is undecided, since the lowest states are too close to rank with confidence. The spins lie 8.2 Å or more apart and hardly couple, so they would be paramagnetic at all but the lowest temperatures.", "The gap depends on the order: in r²SCAN+U and on the same k-points, another state, with opposed spins and no net moment, has a gap that is 0.06 eV wider.", "Occupations of the f shells' natural orbitals, out of 1 for each spin, with U = 1 eV on uranium: U, majority 1.00 × 2, 0.99, 0.04 × 2, 0.02, 0.01 and minority 0.04 × 2, 0.03, 0.01 × 3, 0.00. These 5f orbitals are found without spin–orbit coupling, which would mix them, so the real states are combinations of them.", "The electrons with a U may settle in several states, and this is the lowest that a search found in this cell.", "The band gap is direct, at the zone-boundary point k = (0, 0, 0.5). Both edges of the gap belong to the majority spin. Here k is in the reciprocal axes of the conventional cell."]}, "run_times": {"relaxation_and_ground_state": ["The learned potential PET-OMat, first guess at the structure, which DFT may not use (10 atoms): 9 s on 4 vCPUs (Intel Xeon).", "r²SCAN+U single point, 11 runs: from 17 s (10 atoms, 16 k-points, spin-polarised, light settings) to 1.8 min (10 atoms, 24 k-points, spin-polarised) on 4 vCPUs (Intel Xeon), summing to 6.3 min.", "r²SCAN+U single point, 4 runs (20 atoms, spin-polarised, light settings): from 10 s (15 k-points) to 26 s (16 k-points) on 16 vCPUs (Intel Xeon), summing to 76 s.", "r²SCAN+U search for the lowest filling of the orbitals, 2 runs (10 atoms, 6 k-points, spin-polarised, light settings): 16 to 44 s each on 4 vCPUs (Intel Xeon).", "r²SCAN+U relaxation, 4 runs (spin-polarised): from 69 s (10 atoms, 120 k-points, 2 steps) to 2.9 min (20 atoms, 60 k-points, 2 steps) on 16 vCPUs (Intel Xeon), summing to 7.2 min.", "r²SCAN+U single point with band energies, 2 runs (10 atoms, 120 k-points, spin-polarised): 40 s (bands at 25 k-points) and 50 s (bands at 74 k-points) on 16 vCPUs (Intel Xeon).", "r²SCAN+U single point with band energies (10 atoms, 16 k-points, bands at 9 k-points, spin-polarised): 50 s on 4 vCPUs (Intel Xeon).", "r²SCAN+U+SOC single point with band energies, 2 runs (10 atoms, 16 k-points): 1.7 min (bands at 9 k-points) and 2.7 min (with a search for the band edges over many further k-points) on 16 vCPUs.", "Together these used 4.4 vCPU-hours."]}}